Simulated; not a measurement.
{"formula": "Ba3Bi2TeO9", "space_group": "P-3c1", "property": "surface energy and band edges", "of": {"face": "(0 0 0 1)", "terminations": ["Ba, with 3 O at 0.09 Å beneath it as cut", "Bi, with BaO3 at 1.22 Å beneath it as cut"]}, "method": {"name": "r²SCAN on a slab", "program": "dft"}, "notes": ["The cut breaks 18.0 Ba–O (3.04 to 3.10 Å) and 9.0 Bi–O (2.50 Å) bonds per nm², for the two new faces together.", "The slab's two sides differ, so its energy and stress are their means, and any pair of numbers is in the order of the terminations.", "The slab is bare and stoichiometric. A learned potential (PET-OMat) chose its cut.", "The values leave out spin–orbit coupling.", "The remaining notes are on the crystal's structure and ground state.", "With spin–orbit coupling a gap in r²SCAN is usually too narrow, so it needn't be nearer the real one than the gap without."], "caution": "Some of these results are doubtful; see the notes after them.", "structure": {"cell": {"a": 6.212, "c": 14.819}, "sites": [["Ba", "2a", 0, 0, 0.25], ["Ba", "4d", "1/3", "2/3", 0.081], ["Bi", "4d", "1/3", "2/3", 0.3324], ["Te", "2b", 0, 0, 0], ["O", "6f", 0.4459, 0, 0.25], ["O", "12g", 0.0759, 0.2857, 0.9248]], "relaxed_in": "r²SCAN", "starting_structure": "a measured one from the Crystallography Open Database", "slab": {"atoms": 60, "thickness_A": 29.6, "surface_cell": {"a": 6.21, "b": 6.21, "gamma": 120.0}}}, "values": {"mean_surface_energy_J_per_m2": null, "ionisation_energy_eV": null, "electron_affinity_eV": null}, "ground_state": {"method": "r²SCAN", "program": "dft", "energy_above_hull_meV_per_atom": 0, "magnetic_order": "none"}, "notes_on_the_results": {"notes": ["As cut, the slab has an electric field inside, from a polar cut or from charge that passes between its sides, and it wasn't relaxed. Another termination of this face needn't have one. Such a field tilts a slab's levels, and makes its energy depend on its thickness. So its figures are unreliable, and none is given as a value.", "The remaining notes are on the crystal's structure and ground state.", "Without spin–orbit coupling, a wide gap in r²SCAN of an oxide of Bi is typically within about 10% of the measured edge of absorption."], "on_the_method": {"known_error": "None applies, since it gives no value."}}, "run_times": {"this_property": ["The learned potential PET-OMat, first guess at the structure, which DFT may not use (30 atoms): 9 s on 4 vCPUs (Intel Xeon).", "The learned potential PET-OMat, screening and relaxations of candidate slabs, 3 runs (at most 128 atoms): from 2.0 min (1 face) to 9.6 min (13 faces) on 16 vCPUs, summing to 15 min.", "r²SCAN single point, 22 runs: from 21 s (60 atoms, 4 k-points, cell with vacuum) to 19 min (120 atoms, 36 k-points, cell with vacuum) on 16 vCPUs, summing to 81 min.", "r²SCAN single point, 4 runs: from 21 s (30 atoms, 32 k-points) to 52 s (60 atoms, 2 k-points, cell with vacuum) on 4 vCPUs (Intel Xeon), summing to 2.7 min.", "r²SCAN relaxation in a fixed cell, 11 runs (cell with vacuum): from 37 s (90 atoms, 6 k-points, 8 steps) to 20 min (120 atoms, 18 k-points, 10 steps) on 16 vCPUs, summing to 47 min.", "HSE06 single point with band energies (30 atoms, 36 k-points, bands at 3 k-points): 60 s on 16 vCPUs (AMD EPYC).", "r²SCAN single point with band energies (30 atoms, 36 k-points, bands at 1 k-point): 21 s on 4 vCPUs (Intel Xeon).", "r²SCAN single point with band energies, 2 runs (8 k-points, cell with vacuum): 2.1 min (90 atoms, bands at 14 k-points) and 4.9 min (120 atoms, bands at 17 k-points) on 16 vCPUs (Intel Xeon).", "HSE06 single point, 3 runs (cell with vacuum): from 46 s (60 atoms, 2 k-points) to 16 min (90 atoms, 8 k-points) on 16 vCPUs, summing to 19 min.", "Together these used 46 vCPU-hours.", "These runs were for 6 cuts of its faces together."]}}